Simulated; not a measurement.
{"formula": "VSb4O12", "space_group": "P1", "property": "Mössbauer parameters", "of": {"nucleus": "121Sb"}, "method": {"name": "r²SCAN", "program": "dft", "known_error": "In our tests its isomer shifts missed 16 measured ones by 0.5 mm/s on average, and its quadrupole couplings missed 83 measured ones of various elements, three of them Sb's, by 10% in the median."}, "notes": ["The parameters are for atoms at rest. Velocities are for the γ ray of 37.13 keV. They are calculated without the U, on the structure and in the magnetic order that r²SCAN+U gave. The coupling is eQVzz, for the ground level's tabulated quadrupole moment Q of −543 mb (Stone, IAEA, INDC(NDS)-0833, 2021). A site's number counts its element's sites in the structure's order.", "The hyperfine field rests on the calculated magnetic order, leaves out its orbital and dipolar parts, and isn't given as a value. At Sb in Pd₂MnSb it was 15% too large (Phys. Rev. C 13, OSTI 7362589).", "The isomer shift is against InSb, from the density at the nucleus by a straight line that is fitted to the measured shifts of 16 sites. In our tests that line put InSb itself at +0.47 mm/s, and not at zero. How well it ranks similar crystals hasn't been tested.", "Spin–orbit coupling is left out, which can move the gradients at and beside Sb. In our tests it moved some heavy elements' by next to nothing, and Bi's in Bi₂Se₃ by over half.", "The gradients are those of the magnetic state, whose order, uneven filling of the orbitals or slight distortion can give a site a gradient or an asymmetry that the structure's symmetry forbids.", "Where the asymmetry is near 1, the signs and Vzz's axis say little.", "The remaining notes are on the crystal's structure and ground state.", "r²SCAN+U can choose the wrong magnetic order, or give one to a crystal that really has none.", "A U can give moments to a compound with one d electron that really has none, as it does the metal SrVO₃, and VO₂, whose ions really pair."], "caution": "Some of these results are doubtful; see the notes after them.", "values": {"sites": {"Sb1": {"isomer_shift_mm_per_s": 8.04, "quadrupole_coupling_mm_per_s": 3.8, "Vzz_1e21_V_per_m2": -8.67, "asymmetry": 0.49, "Vzz_axis": "towards a neighbouring O", "contact_hyperfine_field_T": null}, "Sb2": {"isomer_shift_mm_per_s": 8.11, "quadrupole_coupling_mm_per_s": 1.97, "Vzz_1e21_V_per_m2": -4.48, "asymmetry": 0.1, "Vzz_axis": "at 47° to its shortest bond (to O)", "contact_hyperfine_field_T": null}, "Sb3": {"isomer_shift_mm_per_s": 8.12, "quadrupole_coupling_mm_per_s": 4.85, "Vzz_1e21_V_per_m2": 11.1, "asymmetry": 0.98, "contact_hyperfine_field_T": null}, "Sb4": {"isomer_shift_mm_per_s": 7.96, "quadrupole_coupling_mm_per_s": -2.72, "Vzz_1e21_V_per_m2": 6.2, "asymmetry": 0.95, "Vzz_axis": "at 90° to its shortest bond (to O)", "contact_hyperfine_field_T": null}}, "mean_isomer_shift_mm_per_s": 8.06}, "structure": {"cell": {"a": 5, "b": 5.42, "c": 7.556, "alpha": 94.93, "beta": 90.15, "gamma": 91}, "sites": [["V", "1a", -0.0016, 0.0001, 0.0013], ["Sb", "1a", 0.0132, 0.3968, 0.3084], ["Sb", "1a", 0.4985, 0.8635, 0.7654], ["Sb", "1a", 0.5151, 0.8715, 0.3021], ["Sb", "1a", 0.9983, 0.3925, 0.776], ["O", "1a", 0.1556, 0.3839, 0.5473], ["O", "1a", 0.1854, 0.7005, 0.8747], ["O", "1a", 0.1938, 0.0589, 0.2128], ["O", "1a", 0.2852, 0.1556, 0.8647], ["O", "1a", 0.3271, 0.5664, 0.2211], ["O", "1a", 0.3581, 0.8881, 0.536], ["O", "1a", 0.6663, 0.5452, 0.7264], ["O", "1a", 0.6708, 0.8675, 0.0295], ["O", "1a", 0.6985, 0.1901, 0.3491], ["O", "1a", 0.8333, 0.0511, 0.7535], ["O", "1a", 0.8348, 0.7036, 0.3583], ["O", "1a", 0.9076, 0.3363, 0.0389]], "relaxed_in": "r²SCAN+U (U = 1 eV on V)", "starting_structure": "a calculated one from the Materials Project"}, "ground_state": {"method": "r²SCAN+U", "program": "dft", "energy_above_hull_meV_per_atom": 69, "magnetic_order": "ferromagnetic", "kind_of_order_is_decided_in_this_method": false}, "notes_on_the_results": {"notes": ["At Sb1 the calculation gives a contact hyperfine field of +20.3 T, counted as positive along the crystal's net spin moment.", "At Sb2 the calculation gives a contact hyperfine field of +3.1 T, counted as positive along the crystal's net spin moment.", "At Sb3 the asymmetry is so near 1 that the quadrupole coupling and Vzz have no sign.", "At Sb3 the calculation gives a contact hyperfine field of +12.6 T, counted as positive along the crystal's net spin moment.", "At Sb4 the calculation gives a contact hyperfine field of +9.4 T, counted as positive along the crystal's net spin moment.", "By Löwdin's projections, Sb1's valence shell holds 0.98 s and 1.71 p electrons, of which the p orbital along the axis of Vzz holds 0.58 electrons, and the two across it 0.57 each on average; Sb3's valence shell holds 0.98 s and 1.72 p electrons, of which the p orbital along the axis of Vzz holds 0.58 electrons, and the two across it 0.57 each on average; Sb4's valence shell holds 0.99 s and 1.71 p electrons, of which the p orbital along the axis of Vzz holds 0.56 electrons, and the two across it 0.58 each on average. These counts move charge from anions to cations, so they compare only between sites with like neighbours, and to about 0.03 electron. In our tests an imbalance of under 0.2 electron followed the gradient poorly. In a few test crystals an s electron was worth about −19 mm/s of shift, and a p electron +1.", "The remaining notes are on the crystal's structure and ground state.", "The magnetic order is undecided, since the lowest states are too close to rank with confidence.", "The electrons with a U may settle in several states, and this is the lowest that a search found in this cell."]}, "run_times": {"this_property": ["r²SCAN single point, 3 runs (17 atoms, spin-polarised): from 24 s (60 k-points) to 61 s (192 k-points) on 16 vCPUs (AMD EPYC), summing to 2.3 min.", "r²SCAN single point with electric field gradients (17 atoms, 192 k-points, spin-polarised): 47 s on 16 vCPUs (AMD EPYC).", "Together these used 50 vCPU-minutes."]}}